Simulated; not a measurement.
{"step": "Ru(acac)2(CO)* → Ru(acac)(CO)* + acac*", "abbreviations": {"acac": "acetylacetonate, C5H7O2"}, "face": "Ru(10-15)", "about": "Part of a network of reactions for the thermal atomic layer deposition of Ru on itself. The slab was cut from the crystal at rev-vdW-DF2's lattice (a = 2.711, c = 4.276 Å), and is 7.2 Å thick, with its lowest 50% of atoms held. It has narrow (0001) terraces, between steps of both close-packed sorts. In rev-vdW-DF2's tests of this slab with Cl, CO and an adatom, a finer k-mesh than the energies' moved an energy of adsorption by up to 0.01 eV (0.6%), a wider cell (where the site was the same) by 0.01 eV (0.6%), and more held layers by 0.13 eV (7.0%), where the percentages are of those energies' mean size.", "method": "Plane-wave PAW DFT in our DFT code. rev-vdW-DF2 made the structures and vibrations, from starts that learned potentials proposed, and r²SCAN+rVV10, optB88-vdW and RPBE are single points on those structures. optB88-vdW is close kin to rev-vdW-DF2, so their agreement shows little, and RPBE has no dispersion, so it binds large fragments too weakly. A star marks what is adsorbed. Each fragment is alone in its cell on a clean face, where a film that grows is crowded and rough. Energies are electronic, with no zero-point energy unless they say so. The slab is Ru100, with its lowest 50 atoms held, in a cell of 1.69 nm² by 25 Å, with a dipole correction. Its k-mesh is 2×2 shifted for structures and 2×2 shifted for energies, which are extrapolated from a Gaussian smearing of 0.2 eV. Each energy had a search for lower electronic states. rev-vdW-DF2's also tested for a magnet, and the other methods have spin only where it found one. Wavenumbers are with the slab held still, so by the reduced mass the stretch of a bond to one of its atoms is too low, by up to about half where that atom is much the lighter. Reactants and products are each at their lowest found, and apart, from runs that aren't among those timed here. Atoms count as bonded within 1.22 times the sum of their covalent radii plus 0.1 Å, and hollows of different stacking aren't told apart.", "search": "The learned potential PET-MAD began 32 scans, and refined the lowest, which it also tried at 24 other places. Another learned potential climbed from 32 copies of the lowest tops. A second search began from a low pose of Ru(acac)2(CO)* that DFT had relaxed. DFT tried 5 of the lowest paths, and a lower one may exist. Moves between sites and conformers are taken to be faster than the step. One calculator jumped between all these structures, which is the likely cause of any warning on its trajectory's energy.", "known_errors": ["Against 15 barriers of small molecules on Ru, Rh, Ir and NiAl, derived from measurements (three are those of functionals that match molecular beams, one of them RPBE), the mean absolute error was 0.41 eV (46% of the mean size) in rev-vdW-DF2, 0.50 (55%) in r²SCAN+rVV10, 0.35 (39%) in optB88-vdW and 0.16 (18%) in RPBE. On average rev-vdW-DF2 put the 7 from the gas 0.56 eV (77%) too low, the 5 splittings on the surface 0.29 eV (31%) too low and the 3 recombinations 0.28 eV (22%) too high. In rev-vdW-DF2, 29 differences between them of over 0.2 eV (0.87 on average) were 58% off, and 86% had the right sign. So rev-vdW-DF2 missed our pass mark (0.2 eV and 25%, with differences under 50% off and 85% right in sign). RPBE met it. Trends between faces are barely tested. No measured case had a halogen, a precursor or a large ligand, or was on Mo or a silicide.", "In all 26 whole reactions that were checked against tabulated enthalpies (of metal halides, carbonyls and RuO₄), all four methods put the way from the gaseous precursor to the film too far uphill, by a mean 1.6 to 1.9 eV a molecule (47% to 57% of the mean size). Their spread doesn't show this error, and how it's shared among the steps is unknown.", "A random 162 steps were searched again on PET-MAD alone, about three times as hard and from another seed. In rev-vdW-DF2 its top was over 0.1 eV lower (about 14% of a typical barrier) in 24, and that much higher in 11. Only 10 of the lower ones were converged saddles that lead to the products, and those were at most 0.5 eV lower.", "As a test of the program alone, VASP made r²SCAN+rVV10 single points on the same structures for 1099 steps of smaller fragments without spin. Its barriers differed from our DFT code's by a mean 0.004 eV (0.6% of their mean size), and by at most 0.03."], "outcome": "The top is a saddle that was converged on DFT's forces, with a negative curvature along its mode. DFT relaxations from its two sides gave the structures before and after it. Those could stop at 0.05 eV/Å, so either may be a shelf and no true minimum.", "top_above_the_reactants_eV": {"rev-vdW-DF2": 0.33, "r²SCAN+rVV10": 0.4, "optB88-vdW": 0.3, "RPBE": 0.2, "range": "0.20 eV, 65% of their mean size (0.10 eV without RPBE)"}, "reaction_energy_eV": {"rev-vdW-DF2": -0.91, "r²SCAN+rVV10": -0.96, "optB88-vdW": -0.8, "RPBE": -1.09, "range": "0.29 eV, 31% of their mean size (0.16 eV without RPBE)", "signs": "agree"}, "rates": {"about": "By transition-state theory, at kT/h over the highest in free energy of the top and the two sides, with no tunnelling, diffusion or count of equivalent paths. Where two fragments meet, a constant is per site, and is to be multiplied by both coverages. The adsorbate's atoms vibrate harmonically on a rigid slab, with imaginary modes and those under 50 cm⁻¹ raised to that, which understates the entropy of what is loosely bound.", "°C": [200, 300, 400], "forward": {"rev-vdW-DF2_zero_point_change_to_the_top_eV": -0.01, "rev-vdW-DF2_prefactor_over_the_top_at_300_°C_per_s": "2.7e+12", "log10_rate_constant_per_s": {"rev-vdW-DF2": [9.1, 9.7, 10.1], "r²SCAN+rVV10": [8.2, 9.0, 9.5], "optB88-vdW": [9.3, 9.9, 10.3], "RPBE": [10.4, 10.8, 11.0], "range": [2.2, 1.8, 1.5], "range_without_RPBE": [1.1, 0.9, 0.8]}}, "backward": {"rev-vdW-DF2_zero_point_change_to_the_top_eV": 0.0, "rev-vdW-DF2_prefactor_over_the_top_at_300_°C_per_s": "9.7e+12", "log10_rate_constant_per_s": {"rev-vdW-DF2": [-0.2, 2.1, 3.8], "r²SCAN+rVV10": [-1.5, 1.0, 2.8], "optB88-vdW": [1.3, 3.3, 4.8], "RPBE": [-0.7, 1.7, 3.4], "range": [2.8, 2.3, 2.0], "range_without_RPBE": [2.8, 2.3, 2.0]}}}, "in_rev-vdW-DF2": {"apart": {"Ru(acac)2(CO)*": "Ru to 5 Ru; C to 2 Ru; O to 1 Ru (×3); C to 1 Ru (×4)", "Ru(acac)(CO)*": "Ru to 5 Ru; C to 1 Ru (×2); O to 1 Ru (×2); C to 2 Ru", "acac*": "O to 1 Ru (×2); C to 1 Ru (×2)"}, "along_the_path": {"before": {"eV_against_the_top_on_the_structures_mesh": -0.31, "parting_Ru1–O15_Å": 2.15, "bonded": "Ru to 5 Ru; C to 2 Ru; O to 1 Ru (×3); C to 1 Ru (×4)"}, "top": {"eV_against_the_top_on_the_structures_mesh": 0.0, "parting_Ru1–O15_Å": 2.78, "bonded": "Ru to 5 Ru; O to 1 Ru (×3); C to 1 Ru (×5)"}, "after": {"eV_against_the_top_on_the_structures_mesh": -0.03, "parting_Ru1–O15_Å": 3.06, "bonded": "Ru to 5 Ru; O to 1 Ru (×2); C to 1 Ru (×5); O to 2 Ru"}}, "at_the_top": {"bonds_to_the_slab_Å": {"Ru1–Ru(s)": [2.54, 2.58, 2.7, 2.75, 2.78], "O7–Ru(s)": [2.04], "C8–Ru(s)": [2.28], "C10–Ru(s)": [2.15], "O15–Ru(s)": [2.11], "C22–Ru(s)": [2.23], "C24–Ru(s)": [2.47], "O29–Ru(s)": [2.06], "C30–Ru(s)": [1.97]}, "own_bonds_Å": {"C2–C6": 1.5, "C6–O7": 1.29, "C6–C8": 1.42, "C8–C10": 1.45, "C10–C11": 1.51, "C10–O15": 1.38, "C16–C20": 1.5, "Ru1–O21": 2.08, "C20–O21": 1.27, "C20–C22": 1.46, "C22–C24": 1.44, "C24–C25": 1.51, "C24–O29": 1.31, "Ru1–C30": 2.08, "C30–O31": 1.19}, "bader_charge_e": -1.41, "bader_charges_e": {"Ru1": 0.45, "C2": 0.01, "C6": 0.76, "O7": -1.09, "C8": -0.14, "C10": 0.45, "C11": 0.03, "O15": -0.99, "C16": -0.0, "C20": 0.82, "O21": -1.12, "C22": -0.16, "C24": 0.66, "C25": 0.02, "O29": -1.06, "C30": 0.69, "O31": -1.09}, "work_function_eV": {"clean": 4.87, "with_it": 4.4}, "d_band_centre_of_the_bonded_atoms_when_clean_eV": -1.41, "largest_move_of_a_slab_atom_Å": 0.13, "wavenumbers_cm-1": "58i 50 58 62 67 81 91 96 99 100 115 129 145 148 160 171 179 192 196 203 232 246 255 269 288 292 302 324 337 366 375 381 385 392 464 491 510 531 575 579 617 626 789 799 826 871 896 896 964 966 984 985 992 995 996 1004 1112 1143 1195 1205 1229 1300 1331 1335 1341 1348 1373 1378 1392 1403 1407 1411 1412 1413 1423 1431 1443 1471 1750 2891 2902 2918 2926 2950 2979 2992 2994 3010 3025 3028 3050 3058 3069", "structure_Å": "Ru1 0.00 0.00 0.74; C2 -5.97 -3.45 3.12; H3 -6.49 -2.73 3.77; H4 -6.72 -3.81 2.39; H5 -5.59 -4.29 3.71; C6 -4.88 -2.73 2.37; O7 -5.24 -1.61 1.85; C8 -3.58 -3.29 2.28; H9 -3.44 -4.22 2.84; C10 -2.34 -2.67 1.84; C11 -1.05 -3.16 2.44; H12 -1.11 -4.23 2.70; H13 -0.21 -3.03 1.73; H14 -0.81 -2.57 3.34; O15 -2.32 -1.35 1.44; C16 -2.62 2.91 2.61; H17 -3.30 2.10 2.31; H18 -2.98 3.87 2.20; H19 -2.62 2.98 3.71; C20 -1.22 2.61 2.14; O21 -0.92 1.39 1.98; C22 -0.32 3.74 2.02; H23 -0.72 4.66 2.46; C24 1.12 3.63 2.04; C25 1.97 4.71 2.66; H26 2.22 4.40 3.69; H27 1.44 5.67 2.69; H28 2.91 4.83 2.11; O29 1.72 2.48 1.83; C30 1.68 -0.89 1.57; O31 1.64 -1.38 2.65; Ru(s) -0.61 0.98 -1.53; Ru(s) 0.70 -1.47 -1.48; Ru(s) -1.94 -1.28 -0.63; Ru(s) 1.36 2.02 -0.14; Ru(s) 2.63 -0.40 -0.09; Ru(s) -4.42 -1.06 0.07; Ru(s) -3.15 -3.58 0.06; Ru(s) 0.10 4.38 -0.07"}}, "notes": ["Whatever has over nine atoms other than H is in a wider cell than the rest. Each energy is taken against its own cell's clean slab."], "run_times": ["a search for a fragment's poses with the learned potential PET-MAD (131 atoms): 1,724 s on 16 vCPUs (AMD EPYC).", "a search for a step's saddles with the learned potential PET-MAD, 2 runs (131 atoms): 2,190 to 2,398 s each on 16 vCPUs (AMD EPYC).", "rev-vdW-DF2 search for a saddle and its ends in our DFT code, with the learned potential PET-MAD choosing the steps, 3 runs (131 atoms): 988 to 11,699 s each on 16 vCPUs (AMD EPYC, Intel Xeon).", "rev-vdW-DF2 relaxation of a slab in our DFT code (100 atoms): 60 s on 16 vCPUs (AMD EPYC).", "rev-vdW-DF2 single point on a slab in our DFT code, with a search for lower electronic states, 3 runs (100 to 131 atoms): 44 to 786 s each on 16 vCPUs (AMD EPYC, Intel Xeon).", "r²SCAN+rVV10 single point on a slab in our DFT code, with a search for lower electronic states, 2 runs (100 to 131 atoms): 226 to 443 s each on 16 vCPUs (AMD EPYC, Intel Xeon).", "optB88-vdW single point on a slab in our DFT code, with a search for lower electronic states, 2 runs (100 to 131 atoms): 54 to 150 s each on 16 vCPUs (AMD EPYC, Intel Xeon).", "RPBE single point on a slab in our DFT code, with a search for lower electronic states, 2 runs (100 to 131 atoms): 59 to 79 s each on 16 vCPUs (Intel Xeon).", "searches for saddles and their ends with a learned potential, and not DFT (131 atoms): 37 s on one shared H100.", "rev-vdW-DF2 force constants of an adsorbate by finite differences in our DFT code, 6 runs (131 atoms): 1,623 to 4,052 s each on 16 vCPUs (AMD EPYC, Intel Xeon)."]}